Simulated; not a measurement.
{"formula": "Rb3CoO2", "space_group": "Pnma", "property": "dielectric response", "method": {"name": "r²SCAN finite displacements for the vibrations and the Born charges, by forces and Berry phases, and HSE06 perturbation theory for the electronic permittivity, at 0 K, in its magnetic order", "program": "dft", "known_error": "In our tests of this method on magnetic insulators in which HSE06 gave a value, most of them with a U, the electronic permittivity was typically 5% from the measured one (12 crystals, whose mean errors reached 10%), and the static one typically 7% (15, many measured at room temperature, whose mean errors reached 21%)."}, "notes": ["Perturbation theory here doesn't take r²SCAN with spin, so the electronic permittivity is HSE06's, on the same structure.", "The indices and the reflectance, at normal incidence, hold well below the gap and above the vibrations, and the polarisability is by Clausius and Mossotti's relation. A single permittivity is a mean over directions, and the single index and the reflectance follow from the mean electronic permittivity. The principal indices are listed lowest first, and the birefringence is their spread.", "Tensors have x along a and y in the plane of a and b, and a Born tensor is that of the atom at its site's listed position, with a row for each direction of the field. An element's sites are numbered in the structure's order.", "The listed frequencies are harmonic, at Γ and transverse, with each degenerate set given once. Stability away from Γ wasn't calculated.", "The remaining notes are on the crystal's structure and ground state.", "r²SCAN can choose the wrong magnetic order, or give one to a crystal that really has none."], "caution": "Some of these results are doubtful; see the notes after them.", "structure": {"cell": {"a": 12.318, "b": 7.671, "c": 6.193}, "sites": [["Rb", "4c", 0.1022, 0.25, 0.2227], ["Rb", "8d", 0.1367, 0.0007, 0.6848], ["Co", "4c", 0.3808, 0.25, 0.6952], ["O", "4c", 0.2851, 0.25, 0.4862], ["O", "4c", 0.4703, 0.25, 0.9139]], "relaxed_in": "r²SCAN", "starting_structure": "a measured one from the Crystallography Open Database"}, "values": {"static_permittivity": 8.56, "electronic_permittivity": 3.31, "ionic_permittivity": 5.25, "refractive_index": 1.82, "principal_refractive_indices": [1.785, 1.811, 1.863], "birefringence": 0.077, "reflectance_below_the_gap": 0.085, "electronic_polarisability_Å3_per_formula_unit": 15.2, "static_permittivity_tensor": [[8.1, 0, 0], [0, 10.1, 0], [0, 0, 7.45]], "electronic_permittivity_tensor": [[3.28, 0, 0], [0, 3.47, 0], [0, 0, 3.19]], "born_charges_e": [{"site": "Rb1", "mean": 1.29, "tensor": [[1.37, 0, -0.02], [0, 1.13, 0], [-0.05, 0, 1.36]]}, {"site": "Rb2", "mean": 1.15, "tensor": [[1.12, 0.04, 0.12], [0.07, 1.25, -0.11], [0.06, -0.07, 1.07]]}, {"site": "Co", "mean": -0.59, "tensor": [[-0.21, 0, 2.03], [0, -2.03, 0], [2.02, 0, 0.47]]}, {"site": "O1", "mean": -1.56, "tensor": [[-1.89, 0, -1.07], [0, -0.87, 0], [-0.97, 0, -1.91]]}, {"site": "O2", "mean": -1.43, "tensor": [[-1.51, 0, -0.91], [0, -0.72, 0], [-1.12, 0, -2.07]]}], "infrared_active_frequencies_cm-1": [43, 49, 71, 71, 82, 85, 85, 91, 95, 105, 116, 117, 120, 123, 126, 127, 141, 198, 225, 227, 235, 238, 626, 639, 698, 720], "permittivity_that_each_adds": [0.03, 0.62, 0.2, 0.03, 0.0, 0.09, 0.28, 0.04, 0.14, 0.17, 0.42, 0.01, 1.06, 0.78, 1.02, 0.01, 0.0, 0.0, 0.05, 0.02, 0.03, 0.03, 0.0, 0.0, 0.09, 0.12], "other_optical_frequencies_cm-1": [22, 29, 32, 42, 49, 55, 58, 61, 65, 67, 74, 74, 80, 83, 85, 86, 88, 88, 93, 100, 100, 110, 110, 114, 124, 128, 129, 131, 135, 144, 145, 151, 178, 197, 224, 235, 240, 247, 248, 634, 641, 698, 719], "highest_polar_longitudinal_frequency_cm-1": 762}, "ground_state": {"method": "r²SCAN", "program": "dft", "energy_above_hull_meV_per_atom": 0, "magnetic_order": "antiferromagnetic"}, "notes_on_the_results": {"notes": ["Of the 5.25 that the ions add to the mean permittivity, 1.06 comes from the vibration at 120 cm⁻¹ (kinetic energy 53% Co and 41% Rb), 1.02 from that at 126 cm⁻¹ (51% Co, 28% Rb and 21% O) and 0.78 from that at 123 cm⁻¹ (55% Co and 38% Rb). The lowest vibration that adds 0.1 or more is at 49 cm⁻¹ (94% Rb), and adds 0.62. The polar vibrations' mean frequency, weighted by what each adds and taken over inverse squares, is 92 cm⁻¹.", "The lowest optical vibration's kinetic energy is 93% Rb, and the highest one's 68% O and 32% Co.", "Where the gap without exact exchange is narrow or closed, as it is here, HSE06's electronic permittivity can be far off.", "The structure's symmetry forbids piezoelectricity.", "For comparison, the crystal was relaxed again and calculated wholly in PBEsol, with a U of 3.32 eV on Co. Its volume there is 2.7% smaller. Its gap on the k-mesh is then 2.29 eV. That gives a mean electronic permittivity of 3.67 and a static one of 9.35, with the lowest vibration at 27 cm⁻¹. That relaxation, and any run in PBEsol with phonons or Berry phases, count in this record's times, but not in its values.", "The remaining notes are on the crystal's structure and ground state.", "Without a U, the gap in r²SCAN of a compound with moments on an open d shell can be several times too narrow."]}, "run_times": {"this_property": ["r²SCAN finite-difference Γ-point phonons with their ground state (24 atoms, 48 k-points, spin-polarised): 42 min on 16 vCPUs (AMD EPYC).", "r²SCAN single point with Berry-phase polarisation, 23 runs (24 atoms, 90 k-points, spin-polarised): 57 s to 3.8 min each on 16 vCPUs (AMD EPYC), summing to 54 min.", "HSE06 single point (24 atoms, 18 k-points, spin-polarised): 2.7 min on 16 vCPUs (AMD EPYC).", "HSE06 DFPT permittivity and Born charges with their ground state (24 atoms, 18 k-points, spin-polarised): 2.5 h on 32 vCPUs (AMD EPYC).", "PBEsol+U single point, 4 runs (24 atoms, spin-polarised): from 20 s (12 k-points, light settings) to 36 s (18 k-points) on 4 vCPUs (AMD EPYC), summing to 1.9 min.", "PBEsol+U single point (24 atoms, 90 k-points, spin-polarised): 36 s on 16 vCPUs (AMD EPYC).", "PBEsol+U search for the lowest filling of the orbitals, 2 runs (24 atoms, 4 k-points, spin-polarised, light settings): 20 to 50 s each on 4 vCPUs (AMD EPYC).", "PBEsol+U relaxation (24 atoms, 18 k-points, spin-polarised, 5 steps): 18 s on 16 vCPUs (AMD EPYC).", "PBEsol+U single point with band energies, 3 runs (24 atoms, 90 k-points, spin-polarised): from 43 s (bands at 13 k-points) to 58 s (bands at 60 k-points) on 16 vCPUs (AMD EPYC), summing to 2.6 min.", "PBEsol+U DFPT Γ-point phonons, permittivity and Born charges with their ground state (24 atoms, 36 k-points, 144-point k-mesh for the field's response in a reduced basis, spin-polarised): 67 min on 16 vCPUs (AMD EPYC).", "Together these used 127 vCPU-hours."]}}